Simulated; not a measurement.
{"formula": "Li8N2Se", "space_group": "I4_1md", "property": "electric field gradients and quadrupole couplings", "method": {"name": "r²SCAN", "program": "dft", "known_error": "In our tests on 74 crystals, 83 quadrupole couplings of various elements lay typically 10% from the measured ones, and within 25% four times in five, though small ones can be far off."}, "notes": ["The gradients are for atoms at rest. Vzz is the tensor's principal value of largest size. A coupling is the size of eQVzz/h, for the isotope's tabulated quadrupole moment Q (Stone, IAEA, INDC(NDS)-0833, 2021). A site's number counts its element's sites in the structure's order.", "The remaining notes are on the crystal's structure and ground state.", "The gap in r²SCAN is typically 20 to 30% too narrow, by our tests."], "values": {"sites": {"Li1": {"Vzz_1e21_V_per_m2": 0.35, "asymmetry": 0.71, "isotope": "7Li", "quadrupole_coupling_size_MHz": 0.341, "highest_NQR_line_MHz": 0.184}, "Li2": {"Vzz_1e21_V_per_m2": -0.79, "asymmetry": 0.14, "isotope": "7Li", "quadrupole_coupling_size_MHz": 0.764, "highest_NQR_line_MHz": 0.383}, "Li3": {"Vzz_1e21_V_per_m2": 0.4, "asymmetry": 0.16, "isotope": "7Li", "quadrupole_coupling_size_MHz": 0.391, "highest_NQR_line_MHz": 0.196}, "Li4": {"Vzz_1e21_V_per_m2": -0.31, "asymmetry": 0.7, "isotope": "7Li", "quadrupole_coupling_size_MHz": 0.297, "highest_NQR_line_MHz": 0.16}, "N": {"Vzz_1e21_V_per_m2": -2.68, "asymmetry": 0.1, "Vzz_axis": "at 32° to its shortest bond (to Li)", "isotope": "14N", "quadrupole_coupling_size_MHz": 1.33, "highest_NQR_line_MHz": 1.03}, "Se": {"Vzz_1e21_V_per_m2": 0.95, "asymmetry": 0.52}}}, "structure": {"cell": {"a": 7.02, "c": 9.897}, "sites": [["Li", "4a", 0, 0, 0], ["Li", "4a", 0, 0, 0.4229], ["Li", "8b", 0, 0.1533, 0.1935], ["Li", "16c", 0.1881, 0.2353, 0.5584], ["N", "8b", 0, 0.2685, 0.3841], ["Se", "4a", 0, 0, 0.7349]], "relaxed_in": "r²SCAN", "starting_structure": "a calculated one from the Materials Project"}, "ground_state": {"method": "r²SCAN", "program": "dft", "energy_above_hull_meV_per_atom": 0, "magnetic_order": "none"}, "notes_on_the_results": {"notes": ["Among the atoms of N, Vzz lies along 4 different directions.", "By Löwdin's projections, N's p orbital along the axis of Vzz holds 1.73 electrons, and the two across it 1.65 each on average. These counts move charge from anions to cations, so they compare only between sites with like neighbours, and to about 0.03 electron. In our tests an imbalance of under 0.2 electron followed the gradient poorly."]}, "run_times": {"this_property": ["r²SCAN single point with electric field gradients (22 atoms, 192 k-points): 15 s on 4 vCPUs (AMD EPYC).", "r²SCAN single point (22 atoms, 192 k-points): 22 s on 4 vCPUs (AMD EPYC).", "Together these used 2.5 vCPU-minutes."]}}